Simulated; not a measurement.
{"formula": "YbFe2O4", "space_group": "R-3m", "property": "sound speeds, the Debye temperature, and rough estimates of the thermal conductivity", "method": {"name": "Christoffel's equation for sound, starting from the crystal as relaxed in BLYP", "program": "dft", "run_in": "BLYP", "by_quantity": ["Debye temperature, longitudinal speed of sound, transverse speed of sound: BLYP, from the elastic constants"], "in_general": "The elastic constants, from strained cells in the ground state's own method, give the speeds and the Debye temperature. Cahill's model gives the conductivity of a glass, and Slack's formula a rough one for the crystal, with no scattering calculated and the anharmonicity guessed from Poisson's ratio. In our test on 51 measured crystals, with r²SCAN's elastic constants, Slack's was typically off by a factor of 2.6, either way. The ground state's own program gives the stresses. Our own scripts fit the elastic constants to them, and apply the published formulas.", "caveats": ["The ground state's runs didn't search the filling of the open d or f shell, so a state of lower energy, perhaps with a gap, may have been missed."]}, "caution": "Some of these results are doubtful; see the notes after them.", "structure": {"cell": {"a": 3.478, "c": 25.808}, "sites": [["Yb", "3a", 0, 0, 0], ["Fe", "6c", 0, 0, 0.2155], ["O", "6c", 0, 0, 0.1298], ["O", "6c", 0, 0, 0.2893]], "relaxed_in": "BLYP", "starting_structure": "a measured one from the Crystallography Open Database"}, "values": {"longitudinal_sound_speed_of_a_polycrystal_in_km/s": 5.55, "shear_sound_speed_of_a_polycrystal_in_km/s": 2.76, "Debye_mean_of_the_sound_speeds_in_km/s": 3.08, "highest_sound_speed_in_any_direction_in_km/s": 5.77, "lowest_sound_speed_in_any_direction_in_km/s": 2.37, "acoustic_impedance_of_a_polycrystal_in_MRayl": 35.7, "Debye_temperature_from_the_elastic_constants_in_K": 392, "least_lattice_thermal_conductivity_at_300_K_by_Cahill's_model_in_W/(m_K)": 0.98, "lattice_thermal_conductivity_at_300_K_by_Slack's_formula_in_W/(m_K)": null}, "notes_on_the_results": {"notes": ["Sound, from the elastic constants by the DFT code's BLYP: in a polycrystal 5.55 km/s lengthwise and 2.76 in shear, from a bulk modulus of 133 GPa, a shear modulus of 48.8 GPa and a density of 6.43 g/cm³. Its acoustic impedance is 35.7 MRayl.", "The three waves' speeds in km/s are 5.39, 3.11 and 2.71 along a; 5.38, 3.10 and 3.10 along c. Over all directions they range from 2.37 to 5.77.", "Debye temperature: 392 K, from a mean speed of 3.08 km/s, which is over the single crystal's directions and weights the slowest waves most.", "Cahill's model gives 0.98 W/(m K) at 300 K for the conductivity that its lattice would have as a glass, which is roughly the least that it could have.", "In BLYP it is a metal, whose electrons carry and scatter heat, so Slack's estimate is left out.", "The constants are rough, as the moments change abruptly under strain."], "on_the_method": {"caveats": ["The constants are rough, as the moments change abruptly under strain."]}}, "run_times": {"this_calculation": ["BLYP relaxation in a fixed cell for the elastic constants, with its SCF unconverged, 6 runs (14 atoms, 1,352 k-points, spin-polarised): 3.6 to 11 min each on 16 vCPUs (AMD EPYC), summing to 43 min.", "BLYP relaxation in a fixed cell for the elastic constants, 9 runs (14 atoms, 1,352 k-points, spin-polarised): from 9.8 min (9 steps) to 33 min (13 steps) on 16 vCPUs, summing to 3.0 h.", "Together these used 59 vCPU-hours."]}}